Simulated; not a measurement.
{"formula": "Ba2MgPd3Sb4", "space_group": "P-4m2", "property": "plasma frequency and Fermi velocity", "method": {"name": "r²SCAN+rVV10", "program": "The DFT code and BoltzTraP2 26.3.1", "known_error": "In our tests on 28 metals, its plasma frequencies missed the measured ones by 13% in the median and were mostly too high, most of all in the magnets Fe and FeSn, at 1.7 and 2.6 times the measured."}, "notes": ["BoltzTraP2 interpolated the bands from 216 irreducible k-points. The sums over the Fermi surface are at 300 K, without spin–orbit coupling. The plasma frequency is Drude's, unscreened. All electrons are taken to have one mean free path λ, which isn't calculated. Correlations that make electrons heavier are left out."], "values": {"plasma_frequency_eV": 3.36, "rms_fermi_velocity_1e5_m_per_s": 5.7, "resistivity_times_mean_free_path_1e-16_ohm_m2": 25.7, "lowest_plasma_frequency_eV": 2.15, "highest_plasma_frequency_eV": 3.83, "resistivity_times_mean_free_path_along_best_axis_1e-16_ohm_m2": 20.2, "resistivity_times_mean_free_path_along_worst_axis_1e-16_ohm_m2": 57.4}, "structure": {"cell": {"a": 4.721, "c": 11.235}, "sites": [["Ba", "2g", 0, 0.5, 0.2552], ["Mg", "1a", 0, 0, 0], ["Pd", "1b", 0.5, 0.5, 0], ["Pd", "2g", 0, 0.5, 0.6187], ["Sb", "1c", 0.5, 0.5, 0.5], ["Sb", "1d", 0, 0, 0.5], ["Sb", "2g", 0, 0.5, 0.8613]], "relaxed_in": "r²SCAN+rVV10", "starting_structure": "a calculated one from the Alexandria database"}, "ground_state": {"method": "r²SCAN+rVV10", "program": "dft", "energy_above_hull_meV_per_atom": 15, "magnetic_order": "none"}, "notes_on_the_results": {"notes": ["The plasma frequency is 3.83 eV in the ab plane and 2.15 along c, with a root mean square of 3.36. On their own k-mesh, these sums have 0.33 states per eV and atom at the Fermi level.", "The resistivity times λ is 20.2 × 10⁻¹⁶ Ω m² in the ab plane and 57.4 along c, with a harmonic mean of 25.7."]}, "run_times": {"this_property": ["r²SCAN+rVV10 single point with band energies, 5 runs (10 atoms, 196 k-points): from 12 s (bands at 40 k-points) to 38 s (bands at 320 k-points) on 16 vCPUs (AMD EPYC), summing to 2.0 min.", "BoltzTraP2, band interpolation and Boltzmann transport, 3 runs (10 atoms): from 5 s (6 bands, 40 irreducible k-points) to 7 s (5 bands, 216 irreducible k-points) on 4 vCPUs (AMD EPYC), summing to 17 s.", "Together these used 34 vCPU-minutes."]}}